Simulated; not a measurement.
{"formula": "Ca2RhPt4Ge3", "space_group": "P-4m2", "property": "plasma frequency and Fermi velocity", "method": {"name": "r²SCAN", "program": "The DFT code and BoltzTraP2 26.3.1", "known_error": "In our tests on 28 metals, its plasma frequencies missed the measured ones by 13% in the median and were mostly too high, most of all in the magnets Fe and FeSn, at 1.7 and 2.6 times the measured."}, "notes": ["BoltzTraP2 interpolated the bands from 288 irreducible k-points. The sums over the Fermi surface are at 300 K, without spin–orbit coupling. The plasma frequency is Drude's, unscreened. All electrons are taken to have one mean free path λ, which isn't calculated. Correlations that make electrons heavier are left out."], "values": {"plasma_frequency_eV": 3.17, "rms_fermi_velocity_1e5_m_per_s": 3.65, "resistivity_times_mean_free_path_1e-16_ohm_m2": 19.0, "lowest_plasma_frequency_eV": 2.02, "highest_plasma_frequency_eV": 3.61, "resistivity_times_mean_free_path_along_best_axis_1e-16_ohm_m2": 14.8, "resistivity_times_mean_free_path_along_worst_axis_1e-16_ohm_m2": 43.5}, "structure": {"cell": {"a": 4.053, "c": 11.127}, "sites": [["Ca", "2g", 0, 0.5, 0.2452], ["Rh", "1a", 0, 0, 0], ["Pt", "1c", 0.5, 0.5, 0.5], ["Pt", "1d", 0, 0, 0.5], ["Pt", "2g", 0, 0.5, 0.8505], ["Ge", "1b", 0.5, 0.5, 0], ["Ge", "2g", 0, 0.5, 0.6364]], "relaxed_in": "r²SCAN", "starting_structure": "a calculated one from the Alexandria database"}, "ground_state": {"method": "r²SCAN", "program": "dft", "energy_above_hull_meV_per_atom": 107, "magnetic_order": "none"}, "notes_on_the_results": {"notes": ["The plasma frequency is 3.61 eV in the ab plane and 2.02 along c, with a root mean square of 3.17. On their own k-mesh, these sums have 0.53 states per eV and atom at the Fermi level.", "The resistivity times λ is 14.8 × 10⁻¹⁶ Ω m² in the ab plane and 43.5 along c, with a harmonic mean of 19.0."]}, "run_times": {"this_property": ["r²SCAN single point with band energies (10 atoms, 256 k-points, bands at 50 k-points): 33 s on 4 vCPUs (Intel Xeon).", "r²SCAN single point with band energies, 4 runs (10 atoms, 256 k-points): from 19 s (bands at 126 k-points) to 61 s (bands at 320 k-points) on 16 vCPUs (Intel Xeon), summing to 2.2 min.", "BoltzTraP2, band interpolation and Boltzmann transport, 3 runs (10 atoms, 9 bands): from 3 s (126 irreducible k-points) to 4 s (50 irreducible k-points) on 4 vCPUs (AMD EPYC), summing to 10 s.", "Together these used 38 vCPU-minutes."]}}